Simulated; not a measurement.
{"material": "amorphous SiO₂/largely crystalline HfO₂ with an oxide layer of Be, at 3.6×10¹⁴ cations/cm²", "family": "thinner and thicker dipole layers between amorphous silica and largely crystalline hafnia", "design": {"dopant": "Be", "codopant": null, "share": 50, "cations": 4}, "added_cations_1e14_per_cm2": {"Be": 3.63}, "method": "Learned potentials made this structure. NEP89 quenched the two films, and PET-MAD relaxed them, and then, with every mass set to 25 u, melted the middle of the stack at 5000 K, held it at 3200 K for 4.5 ps, cooled it to 1400 K in 9 ps and then to 100 K, and relaxed it. r²SCAN at 500 eV (PAW, Γ point, dipole correction) then relaxed it for up to 12 steps, towards 0.12 eV/Å. Atoms tagged 0 stayed where the potentials put them, and those tagged 2 moved as one body. The undoped stacks' and crystalline oxides' values were calculated beforehand in the DFT code, with the same PAW files. A threshold shift is the vacuum step of a blank, which is the same stack with a layer of HfO₂, less this stack's. The blank's layer has as many cations as this one. What HSE06 adds to the blank is taken from a blank with eight. No cell was tested for whether bonds still join the silica to the hafnia.", "check_against_measurements": "At this dose the method failed its check. With La, Al and Y, mean shifts from the blank were 0.165 V off, where predicting no shift gives 0.166, though the three came out in the measured order. From the stack with no layer, which wasn't the check's zero, they were 0.05 V off. The measured values were interpolated or scaled from other doses, and the other elements and quantities are unchecked at this one. No measured shift was compared for Be.", "limits": "There is no silicon channel, gate metal or fixed charge, and the layer was put at the interface by hand. The potentials have no explicit long-range electrostatics. PET-MAD's energies favour large dipoles more than r²SCAN's do, so it probably exaggerates differences between layers. The slab's free faces can set its gap. The melt's height is fixed by an assumed volume for each oxide, which the added thickness mostly repeats.", "note": "This is one small glass. Its step scatters from glass to glass by 0.6 to 1.2 V, depending on the layer, so only the mean of many is a prediction. A state's shares are as the DFT code divides it among the atoms, and another division would give other shares.", "zero_of_the_shifts": "The blank only adds HfO₂ to HfO₂, which should shift nothing, yet its vacuum step lies 0.21 ± 0.05 V from that of the stack with no layer, for an unknown cause. So the zero of these shifts is unsure by about that much, and those from the blank were mostly more negative than the measured ones.", "threshold_shift_of_all_cells_V": {"mean": 0.007, "standard_error": 0.064, "cells": 128, "mean_from_the_stack_with_no_layer": 0.22}, "r2SCAN": {"vacuum_step_hafnia_less_silica_eV": -1.864, "slab_gap_eV": 4.372, "highest_filled_state_shares": {"O": 0.95, "Si": 0.03, "Hf": 0.0, "Be": 0.02}, "lowest_empty_state_shares": {"O": 0.41, "Si": 0.0, "Hf": 0.59, "Be": 0.0}, "threshold_shift_V": 1.2, "largest_force_left_eV_per_angstrom": 0.067, "dopants": {"Be": {"effective_coordination_number": 2.42, "oxygen_bond_angstrom": 1.498, "share_of_its_oxygens_on_Si": 0.7, "share_of_its_oxygens_on_Hf": 0.4}}, "Si_O_Si_bridges": 40, "oxygens_on_one_Si": 16, "O_O_bonds": 0}, "structure_from_the_learned_potentials": {"cell_angstrom": [10.5, 10.5, 27.0], "elements": "O Si Si O Si Si O O O O O O O O Si Si O Si O O Si O Si O O O O O O O O O Si Si Si Si O Si O O O O O O O O O Si Si Si O O Si O Si Si Si O O Si O Si O O O O O O O O Si O O O O Hf O Hf Hf O O Hf O O Hf O O O O O O O O O Hf O O O O Hf Hf O Hf Hf Hf O O Hf O Hf O O Hf Hf Hf O Hf O Hf Hf O Hf O O O O O O O O O O O O Hf O O Hf O O Hf Hf O O O Be O Be O Be O Be", "tags": "00111101010010011110101010000111100000111001111110000100010111100000100121211221211121122222111212121221122221222221121211111112212111122221121211111111", "positions_angstrom": [[3.792, 8.636, 7.633], [7.759, 6.128, 5.9], [9.825, 1.331, 9.512], [5.578, 9.07, 12.498], [10.495, 8.82, 8.96], [2.224, 9.682, 11.062], [2.529, 9.743, 5.704], [3.998, 4.954, 9.805], [0.84, 8.974, 7.508], [9.686, 7.39, 8.995], [9.82, 1.981, 8.036], [0.315, 0.647, 6.016], [1.055, 8.974, 10.169], [5.934, 2.507, 5.61], [5.158, 8.145, 8.375], [7.194, 9.179, 12.815], [6.899, 5.881, 15.852], [3.136, 1.358, 8.985], [6.554, 0.382, 10.057], [5.305, 6.587, 7.992], [2.852, 3.997, 10.496], [7.894, 6.068, 7.511], [7.703, 4.228, 13.24], [7.062, 10.428, 5.564], [6.378, 3.032, 9.602], [6.581, 5.103, 5.452], [7.075, 1.338, 7.762], [5.059, 8.904, 5.327], [7.426, 7.683, 5.491], [5.21, 8.471, 9.913], [3.174, 8.474, 11.525], [8.643, 2.122, 10.254], [7.808, 3.504, 10.197], [0.003, 4.905, 6.039], [1.467, 10.311, 6.789], [2.9, 5.617, 5.833], [6.392, 8.9, 7.632], [5.436, 4.038, 5.918], [4.664, 6.442, 14.549], [4.989, 6.633, 11.734], [0.514, 1.538, 10.575], [0.161, 3.307, 5.886], [8.515, 2.015, 5.713], [7.592, 3.933, 11.706], [1.762, 10.433, 12.416], [2.985, 3.065, 11.856], [2.653, 2.861, 9.339], [10.123, 5.534, 14.576], [6.113, 1.505, 9.024], [7.073, 1.446, 6.144], [10.377, 5.223, 7.638], [4.625, 1.343, 8.342], [3.629, 8.592, 5.998], [8.63, 4.779, 9.572], [6.535, 8.962, 5.993], [9.963, 1.967, 6.416], [4.356, 5.309, 8.257], [4.316, 1.013, 17.912], [9.2, 5.596, 5.318], [5.692, 5.239, 15.025], [3.068, 0.305, 10.222], [4.754, 8.173, 11.432], [9.433, 10.164, 9.289], [1.372, 5.433, 5.365], [4.016, 4.548, 5.246], [2.956, 5.472, 7.459], [5.168, 4.098, 7.533], [2.117, 0.875, 7.863], [1.611, 4.967, 10.937], [3.246, 7.139, 5.426], [9.157, 5.873, 8.491], [0.891, 5.746, 13.614], [4.291, 7.438, 21.754], [9.369, 1.647, 16.412], [0.794, 10.252, 21.709], [5.92, 10.19, 17.625], [2.648, 1.468, 15.999], [0.793, 3.633, 20.219], [4.294, 8.884, 20.232], [0.804, 9.036, 17.853], [6.046, 5.048, 19.737], [6.537, 5.764, 17.89], [8.893, 5.247, 13.562], [8.015, 9.107, 11.441], [4.293, 3.632, 20.221], [2.535, 3.929, 16.159], [0.714, 3.843, 18.037], [6.045, 10.297, 19.747], [0.792, 4.998, 21.694], [7.791, 10.252, 21.708], [7.795, 4.999, 21.694], [2.544, 5.046, 19.738], [4.256, 8.956, 18.083], [0.718, 2.293, 14.084], [2.609, 10.456, 17.476], [7.791, 2.194, 21.75], [3.078, 9.423, 15.85], [7.791, 7.439, 21.752], [6.101, 8.63, 16.262], [6.042, 6.294, 21.324], [1.457, 1.846, 12.344], [4.291, 2.192, 21.752], [0.793, 8.886, 20.234], [9.695, 10.442, 17.57], [7.87, 1.227, 15.099], [2.544, 2.518, 19.937], [9.543, 7.771, 19.942], [7.793, 8.885, 20.233], [9.542, 10.298, 19.752], [4.193, 2.586, 16.605], [6.042, 7.771, 19.941], [2.542, 10.299, 19.749], [9.542, 6.293, 21.324], [9.541, 1.051, 21.333], [2.543, 6.294, 21.324], [0.894, 1.079, 17.675], [9.66, 5.256, 17.59], [0.793, 2.194, 21.748], [8.008, 7.924, 15.769], [6.042, 1.047, 21.331], [2.332, 6.983, 16.496], [2.568, 5.254, 17.629], [6.265, 5.04, 13.483], [6.268, 1.183, 16.267], [10.22, 4.364, 15.731], [5.279, 3.816, 15.513], [0.712, 6.381, 18.096], [9.542, 2.519, 19.938], [4.297, 10.25, 21.706], [9.733, 6.735, 15.634], [4.294, 4.998, 21.694], [4.152, 3.795, 18.162], [8.15, 6.881, 17.767], [8.946, 9.684, 15.826], [4.142, 7.841, 16.156], [9.544, 5.046, 19.736], [6.041, 2.519, 19.938], [7.792, 3.633, 20.219], [2.544, 7.772, 19.942], [4.58, 6.21, 17.406], [0.874, 2.575, 16.136], [2.543, 1.049, 21.332], [7.815, 9.651, 18.149], [0.793, 7.438, 21.753], [7.567, 7.962, 13.854], [1.154, 7.6, 17.299], [7.818, 4.212, 18.045], [7.74, 10.01, 10.3], [7.45, 0.076, 13.596], [1.268, 5.5, 12.239], [7.751, 2.959, 14.195], [5.286, 6.218, 13.066]]}, "structure_after_r2SCAN": {"cell_angstrom": [10.5, 10.5, 27.0], "elements": "O Si Si O Si Si O O O O O O O O Si Si O Si O O Si O Si O O O O O O O O O Si Si Si Si O Si O O O O O O O O O Si Si Si O O Si O Si Si Si O O Si O Si O O O O O O O O Si O O O O Hf O Hf Hf O O Hf O O Hf O O O O O O O O O Hf O O O O Hf Hf O Hf Hf Hf O O Hf O Hf O O Hf Hf Hf O Hf O Hf Hf O Hf O O O O O O O O O O O O Hf O O Hf O O Hf Hf O O O Be O Be O Be O Be", "tags": "00111101010010011110101010000111100000111001111110000100010111100000100121211221211121122222111212121221122221222221121211111112212111122221121211111111", "positions_angstrom": [[3.792, 8.636, 7.633], [7.759, 6.128, 5.9], [9.843, 1.316, 9.503], [5.638, 9.051, 12.502], [10.514, 8.809, 8.961], [2.251, 9.654, 11.058], [2.529, 9.743, 5.704], [4.014, 4.948, 9.807], [0.84, 8.974, 7.508], [9.692, 7.385, 8.998], [9.82, 1.981, 8.036], [0.315, 0.647, 6.016], [1.09, 8.942, 10.162], [5.934, 2.507, 5.61], [5.158, 8.145, 8.375], [7.259, 9.145, 12.8], [6.993, 5.844, 15.824], [3.14, 1.352, 8.983], [6.545, 0.36, 10.046], [5.305, 6.587, 7.992], [2.88, 3.98, 10.498], [7.894, 6.068, 7.511], [7.795, 4.177, 13.238], [7.062, 10.428, 5.564], [6.382, 3.015, 9.625], [6.581, 5.103, 5.452], [7.075, 1.338, 7.762], [5.059, 8.904, 5.327], [7.426, 7.683, 5.491], [5.231, 8.461, 9.915], [3.219, 8.467, 11.537], [8.646, 2.082, 10.24], [7.83, 3.476, 10.186], [0.003, 4.905, 6.039], [1.467, 10.311, 6.789], [2.9, 5.617, 5.833], [6.392, 8.9, 7.632], [5.436, 4.038, 5.918], [4.746, 6.383, 14.528], [5.036, 6.62, 11.734], [0.532, 1.535, 10.566], [0.161, 3.307, 5.886], [8.515, 2.015, 5.713], [7.679, 3.888, 11.708], [1.763, 10.397, 12.409], [3.034, 3.045, 11.85], [2.663, 2.855, 9.338], [10.215, 5.49, 14.58], [6.113, 1.497, 9.025], [7.073, 1.446, 6.144], [10.377, 5.223, 7.638], [4.625, 1.343, 8.342], [3.629, 8.592, 5.998], [8.632, 4.756, 9.552], [6.535, 8.962, 5.993], [9.963, 1.967, 6.416], [4.356, 5.309, 8.257], [4.41, 0.952, 17.891], [9.2, 5.596, 5.318], [5.784, 5.193, 15.004], [3.073, 0.3, 10.224], [4.8, 8.161, 11.438], [9.474, 10.154, 9.277], [1.372, 5.433, 5.365], [4.016, 4.548, 5.246], [2.956, 5.472, 7.459], [5.168, 4.098, 7.533], [2.117, 0.875, 7.863], [1.639, 4.948, 10.941], [3.246, 7.139, 5.426], [9.157, 5.873, 8.491], [0.992, 5.737, 13.641], [4.381, 7.361, 21.735], [9.458, 1.596, 16.423], [0.884, 10.176, 21.69], [6.01, 10.124, 17.601], [2.74, 1.409, 15.985], [0.883, 3.556, 20.2], [4.384, 8.807, 20.213], [0.888, 8.959, 17.838], [6.136, 4.971, 19.719], [6.612, 5.661, 17.861], [8.997, 5.184, 13.556], [8.051, 9.071, 11.407], [4.383, 3.555, 20.202], [2.638, 3.866, 16.144], [0.804, 3.764, 18.019], [6.135, 10.22, 19.729], [0.882, 4.921, 21.675], [7.881, 10.175, 21.69], [7.885, 4.922, 21.675], [2.634, 4.969, 19.719], [4.337, 8.893, 18.062], [0.769, 2.238, 14.073], [2.701, 10.393, 17.451], [7.881, 2.117, 21.731], [3.16, 9.362, 15.825], [7.881, 7.362, 21.734], [6.173, 8.565, 16.249], [6.132, 6.217, 21.305], [1.5, 1.816, 12.322], [4.381, 2.115, 21.733], [0.883, 8.809, 20.216], [9.788, 10.382, 17.555], [7.979, 1.169, 15.085], [2.634, 2.441, 19.918], [9.633, 7.694, 19.924], [7.883, 8.808, 20.214], [9.632, 10.221, 19.734], [4.294, 2.519, 16.583], [6.132, 7.694, 19.922], [2.632, 10.222, 19.731], [9.632, 6.216, 21.305], [9.631, 0.974, 21.314], [2.633, 6.217, 21.305], [0.99, 1.004, 17.658], [9.738, 5.19, 17.584], [0.883, 2.117, 21.73], [8.08, 7.881, 15.755], [6.132, 0.97, 21.312], [2.412, 6.92, 16.504], [2.658, 5.185, 17.615], [6.358, 4.998, 13.466], [6.374, 1.101, 16.239], [10.331, 4.315, 15.723], [5.4, 3.777, 15.531], [0.787, 6.309, 18.095], [9.632, 2.442, 19.92], [4.387, 10.173, 21.687], [9.79, 6.679, 15.633], [4.384, 4.921, 21.676], [4.257, 3.73, 18.14], [8.208, 6.795, 17.771], [9.027, 9.641, 15.806], [4.212, 7.782, 16.134], [9.634, 4.969, 19.718], [6.131, 2.442, 19.919], [7.882, 3.556, 20.201], [2.634, 7.695, 19.923], [4.66, 6.146, 17.386], [0.967, 2.508, 16.133], [2.633, 0.972, 21.313], [7.904, 9.563, 18.121], [0.883, 7.362, 21.734], [7.63, 7.932, 13.844], [1.227, 7.525, 17.297], [7.909, 4.124, 18.027], [7.724, 9.992, 10.295], [7.549, 0.044, 13.563], [1.348, 5.481, 12.258], [7.841, 2.912, 14.196], [5.357, 6.168, 13.049]]}, "run_times": ["melt and quench of 2 cells with the learned potential PET-MAD, 64 runs (152 atoms): 2,042 to 4,110 s each on 4 vCPUs (AMD EPYC, Intel Xeon).", "r²SCAN relaxation, 128 runs (152 atoms): 95 to 919 s each on 16 vCPUs (AMD EPYC, Intel Xeon).", "HSE06 single point, 4 runs (152 atoms): 384 to 696 s each on 16 vCPUs (AMD EPYC, Intel Xeon)."]}